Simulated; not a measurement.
{"series": "β-Hydride elimination from X in TeHX, in the gas", "what_changes": "the ligand X", "about": "These values are gathered from the members' own records, and the series may have further members that aren't given here. A pair of members is compared in the methods that have both. The methods disagree on it if two put it in opposite orders, each by more than any stated margin, and it's otherwise too close to tell if one is within that margin. Signs are counted likewise. A percentage is null where the mean size is within the margin. Agreement between methods doesn't show that they're right.", "quantities": [{"quantity": "the reaction's enthalpy at 298 K, in kJ/mol", "methods_and_checks": ["Single points, in Gaussian bases, on PBE0-D3(BJ) structures, with shared vibrational and spin–orbit terms. CCSD(T) is in a triple-zeta basis, with MP2's correction to quadruple zeta. A member may never have been made. The check that follows covers only the members that are marked as within it. On 16 measured enthalpies of reductive elimination (of H2, CH4, SiH4 or a halogen, mostly from groups 13 and 14), ωB97M-V is off by a mean of 11 kJ/mol (3.7%), and passes the marks that were set beforehand."], "members": [{"member": "TeHEt (X = Et)", "note": "In ωB97M-V, the saddle is a mixture of spins (⟨S²⟩ is 0.94, against 0.00 for a pure singlet), and its energy isn't corrected for that. Its own record has more doubts.", "ωB97M-V": 92.8, "PBE0-D3(BJ)": 108.0, "r²SCAN-D4": 99.3, "ωB97M(2)": 96.3, "CCSD(T)": 92.2}, {"member": "TeH(nPr) (X = nPr, propyl)", "note": "In ωB97M-V, the saddle is a mixture of spins (⟨S²⟩ is 0.93, against 0.00 for a pure singlet), and its energy isn't corrected for that. Its own record has more doubts.", "ωB97M-V": 81.6, "PBE0-D3(BJ)": 94.5, "r²SCAN-D4": 84.8, "ωB97M(2)": 85.4, "CCSD(T)": 82.9}, {"member": "TeH(iPr) (X = iPr, isopropyl)", "note": "In ωB97M-V, the saddle is a mixture of spins (⟨S²⟩ is 0.89, against 0.00 for a pure singlet), and its energy isn't corrected for that. Its own record has more doubts.", "ωB97M-V": 84.1, "PBE0-D3(BJ)": 96.6, "r²SCAN-D4": 88.3, "ωB97M(2)": 89.0, "CCSD(T)": 86.8}, {"member": "TeH(iBu) (X = iBu, isobutyl)", "note": "In ωB97M-V, the saddle is a mixture of spins (⟨S²⟩ is 1.00, against 0.00 for a pure singlet), and its energy isn't corrected for that. Its own record has more doubts.", "ωB97M-V": 73.4, "PBE0-D3(BJ)": 84.4, "r²SCAN-D4": 74.1, "ωB97M(2)": 77.5, "CCSD(T)": 76.2}, {"member": "TeH(tBu) (X = tBu, tert-butyl)", "note": "In ωB97M-V, the saddle is a mixture of spins (⟨S²⟩ is 0.74, against 0.00 for a pure singlet), and its energy isn't corrected for that. Its own record has more doubts.", "ωB97M-V": 77.3, "PBE0-D3(BJ)": 86.8, "r²SCAN-D4": 79.0, "ωB97M(2)": 83.3, "CCSD(T)": 82.5}, {"member": "TeH(vinyl) (X = vinyl, vinyl)", "note": "In ωB97M-V, the saddle is a mixture of spins (⟨S²⟩ is 1.00, against 0.00 for a pure singlet), and its energy isn't corrected for that. Its own record has more doubts.", "ωB97M-V": 137.3, "PBE0-D3(BJ)": 160.2, "r²SCAN-D4": 152.2, "ωB97M(2)": 135.0, "CCSD(T)": 133.8}, {"member": "TeH(NHMe) (X = NHMe, methylamido)", "ωB97M-V": 50.3, "PBE0-D3(BJ)": 63.0, "r²SCAN-D4": 56.0, "ωB97M(2)": 52.1, "CCSD(T)": 46.2}, {"member": "TeH(NMe2) (X = NMe2, dimethylamido)", "ωB97M-V": 40.0, "PBE0-D3(BJ)": 49.8, "r²SCAN-D4": 42.2, "ωB97M(2)": 43.4, "CCSD(T)": 38.8}, {"member": "TeH(NEtMe) (X = NEtMe, ethylmethylamido)", "ωB97M-V": 20.3, "PBE0-D3(BJ)": 28.3, "r²SCAN-D4": 19.4, "ωB97M(2)": 24.3, "CCSD(T)": 21.8}, {"member": "TeH(NEt2) (X = NEt2, diethylamido)", "ωB97M-V": 18.7, "PBE0-D3(BJ)": 27.0, "r²SCAN-D4": 17.3, "ωB97M(2)": 22.0, "CCSD(T)": 20.0}, {"member": "TeH(NiPr2) (X = NiPr2, diisopropylamido)", "ωB97M-V": 11.4, "PBE0-D3(BJ)": 18.8, "r²SCAN-D4": 6.0, "ωB97M(2)": 14.3, "CCSD(T)": 12.6}, {"member": "TeH(OMe) (X = OMe, methoxo)", "ωB97M-V": 22.9, "PBE0-D3(BJ)": 30.3, "r²SCAN-D4": 29.3, "ωB97M(2)": 22.8, "CCSD(T)": 18.5}, {"member": "TeH(OEt) (X = OEt, ethoxo)", "ωB97M-V": 0.0, "PBE0-D3(BJ)": 4.8, "r²SCAN-D4": 2.6, "ωB97M(2)": 2.0, "CCSD(T)": 0.0}], "agreement": {"margin": 4.0, "all methods": {"on_each_member's_sign": {"agree": 12, "disagree": 0, "too_close_to_tell": 1}, "on_each_pair's_order": {"agree": 71, "disagree": 0, "too_close_to_tell": 7}}, "PBE0-D3(BJ) against ωB97M-V": {"on_each_member's_sign": {"agree": 12, "disagree": 0, "too_close_to_tell": 1}, "on_each_pair's_order": {"agree": 73, "disagree": 0, "too_close_to_tell": 5}, "mean_difference": 11.0, "mean_absolute_difference_as_percent_of_the_mean_size": 20.1, "mean_absolute_difference_in_changes_between_members_as_percent_of_their_mean_size": 10.6}, "r²SCAN-D4 against ωB97M-V": {"on_each_member's_sign": {"agree": 12, "disagree": 0, "too_close_to_tell": 1}, "on_each_pair's_order": {"agree": 73, "disagree": 0, "too_close_to_tell": 5}, "mean_difference": 3.11, "mean_absolute_difference_as_percent_of_the_mean_size": 7.9, "mean_absolute_difference_in_changes_between_members_as_percent_of_their_mean_size": 11.6}, "ωB97M(2) against ωB97M-V": {"on_each_member's_sign": {"agree": 12, "disagree": 0, "too_close_to_tell": 1}, "on_each_pair's_order": {"agree": 72, "disagree": 0, "too_close_to_tell": 6}, "mean_difference": 2.87, "mean_absolute_difference_as_percent_of_the_mean_size": 5.9, "mean_absolute_difference_in_changes_between_members_as_percent_of_their_mean_size": 5.1}, "CCSD(T) against ωB97M-V": {"on_each_member's_sign": {"agree": 12, "disagree": 0, "too_close_to_tell": 1}, "on_each_pair's_order": {"agree": 72, "disagree": 0, "too_close_to_tell": 6}, "mean_difference": 0.169, "mean_absolute_difference_as_percent_of_the_mean_size": 4.2, "mean_absolute_difference_in_changes_between_members_as_percent_of_their_mean_size": 7.2}}}, {"quantity": "the saddle point's enthalpy over the separate reactants at 298 K, in kJ/mol", "methods_and_checks": ["Single points, in Gaussian bases, on PBE0-D3(BJ) structures, with shared vibrational and spin–orbit terms. CCSD(T) is in a triple-zeta basis, with MP2's correction to quadruple zeta. A member may never have been made. The check that follows covers only the members that are marked as within it. A check on 9 measured activation energies (of β-hydride elimination from alkyls of B, Al and Ga, and of the decay of SiH4, Si2H6 and GeH4) missed its marks, as only 5 gave a saddle in PBE0. With ωB97M-V added for such saddles, 9 of the same cases give one, and ωB97M-V is off by a mean of 10 kJ/mol (6.3%), and most on Si2H6, whose saddle lies under its products. Its changes between like molecules are 83% off, and too few are clear for a verdict."], "members": [{"member": "TeHEt (X = Et)", "note": "In ωB97M-V, the saddle is a mixture of spins (⟨S²⟩ is 0.94, against 0.00 for a pure singlet), and its energy isn't corrected for that. Its own record has more doubts.", "ωB97M-V": 214.5, "PBE0-D3(BJ)": 206.2, "r²SCAN-D4": 187.0, "ωB97M(2)": 226.8}, {"member": "TeH(nPr) (X = nPr, propyl)", "note": "In ωB97M-V, the saddle is a mixture of spins (⟨S²⟩ is 0.93, against 0.00 for a pure singlet), and its energy isn't corrected for that. Its own record has more doubts.", "ωB97M-V": 216.8, "PBE0-D3(BJ)": 207.4, "r²SCAN-D4": 187.7, "ωB97M(2)": 229.0}, {"member": "TeH(iPr) (X = iPr, isopropyl)", "note": "In ωB97M-V, the saddle is a mixture of spins (⟨S²⟩ is 0.89, against 0.00 for a pure singlet), and its energy isn't corrected for that. Its own record has more doubts.", "ωB97M-V": 206.1, "PBE0-D3(BJ)": 191.0, "r²SCAN-D4": 170.6, "ωB97M(2)": 221.2}, {"member": "TeH(iBu) (X = iBu, isobutyl)", "note": "In ωB97M-V, the saddle is a mixture of spins (⟨S²⟩ is 1.00, against 0.00 for a pure singlet), and its energy isn't corrected for that. Its own record has more doubts.", "ωB97M-V": 209.2, "PBE0-D3(BJ)": 205.5, "r²SCAN-D4": 186.3, "ωB97M(2)": 221.5}, {"member": "TeH(tBu) (X = tBu, tert-butyl)", "note": "In ωB97M-V, the saddle is a mixture of spins (⟨S²⟩ is 0.74, against 0.00 for a pure singlet), and its energy isn't corrected for that. CCSD(T) is unsure for the saddle, whose T1 diagnostic is 0.058.", "ωB97M-V": 204.5, "PBE0-D3(BJ)": 178.4, "r²SCAN-D4": 156.4, "ωB97M(2)": 220.3, "CCSD(T)": 192.0}, {"member": "TeH(vinyl) (X = vinyl, vinyl)", "note": "In ωB97M-V, the saddle is a mixture of spins (⟨S²⟩ is 1.00, against 0.00 for a pure singlet), and its energy isn't corrected for that. Its own record has more doubts.", "ωB97M-V": 251.0, "PBE0-D3(BJ)": 251.6, "r²SCAN-D4": 237.0, "ωB97M(2)": 262.5}, {"member": "TeH(OEt) (X = OEt, ethoxo)", "ωB97M-V": 252.5, "PBE0-D3(BJ)": 237.3, "r²SCAN-D4": 225.6, "ωB97M(2)": 257.1, "CCSD(T)": 253.7}], "agreement": {"margin": 4.0, "all methods": {"on_each_member's_sign": {"agree": 7, "disagree": 0}, "on_each_pair's_order": {"agree": 14, "disagree": 0, "too_close_to_tell": 7}}, "PBE0-D3(BJ) against ωB97M-V": {"on_each_member's_sign": {"agree": 7, "disagree": 0}, "on_each_pair's_order": {"agree": 15, "disagree": 0, "too_close_to_tell": 6}, "mean_difference": -11.0, "mean_absolute_difference_as_percent_of_the_mean_size": 5.0, "mean_absolute_difference_in_changes_between_members_as_percent_of_their_mean_size": 45.5}, "r²SCAN-D4 against ωB97M-V": {"on_each_member's_sign": {"agree": 7, "disagree": 0}, "on_each_pair's_order": {"agree": 15, "disagree": 0, "too_close_to_tell": 6}, "mean_difference": -29.1, "mean_absolute_difference_as_percent_of_the_mean_size": 13.1, "mean_absolute_difference_in_changes_between_members_as_percent_of_their_mean_size": 53.7}, "ωB97M(2) against ωB97M-V": {"on_each_member's_sign": {"agree": 7, "disagree": 0}, "on_each_pair's_order": {"agree": 16, "disagree": 0, "too_close_to_tell": 5}, "mean_difference": 12.0, "mean_absolute_difference_as_percent_of_the_mean_size": 5.4, "mean_absolute_difference_in_changes_between_members_as_percent_of_their_mean_size": 16.9}, "CCSD(T) against ωB97M-V": {"on_each_member's_sign": {"agree": 2, "disagree": 0}, "on_each_pair's_order": {"agree": 1, "disagree": 0}, "mean_difference": -5.65, "mean_absolute_difference_as_percent_of_the_mean_size": 3.0, "mean_absolute_difference_in_changes_between_members_as_percent_of_their_mean_size": 28.5}}}]}